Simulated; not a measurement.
{"formula": "Na2Yb(CO3)2F", "space_group": "C2/c", "property": "Bader charges", "method": {"name": "r²SCAN, with Bader's analysis of the density", "program": "our DFT code", "known_error": "In our tests on over 100 crystals, our DFT code's and VASP's mean charges of an element differed by 0.01 e in the median, and by about 0.3 e at most, in perchlorates, where our DFT code's match a calculation with all the electrons."}, "notes": ["A Bader charge is not an oxidation state: in a salt it's usually smaller, and in an alloy it also counts how the atoms share the space.", "Our own script averages the atoms' charges, and gives any maximum of the density on a bond between two like atoms of a non-metal or metalloid to those atoms.", "The values leave out spin–orbit coupling.", "The remaining notes are on the crystal's structure and ground state.", "r²SCAN binds trivalent Yb too weakly, by about 0.6 eV for each Yb atom beyond its usual error, and divalent YbCl₂ by 0.4, in our tests against measurement. It also puts Yb's filled 4f levels too high, which narrows the gap of a compound of divalent Yb or closes it.", "Beside the open 4f shell of trivalent Ce, Eu or Yb, the gap in r²SCAN usually opens at the 4f levels, and was 4 to 8 times too narrow in our tests on five oxides.", "r²SCAN can choose the wrong magnetic order, or give one to a crystal that really has none."], "caution": "The crystal's structure or ground state is in some doubt; see the notes after the results.", "values": {"mean_charges_e": {"Na": 0.9, "Yb": 2.24, "C": 2.35, "O": -1.32, "F": -0.81}, "mean_basin_volumes_Å3": {"Na": 9.0, "Yb": 11.8, "C": 3.2, "O": 15.8, "F": 15.6}}, "structure": {"cell": {"a": 17.313, "b": 6.052, "c": 11.199, "beta": 92.73}, "sites": [["Na", "8f", 0.1113, 0.0936, 0.3779], ["Na", "8f", 0.2543, 0.0951, 0.1367], ["Yb", "8f", 0.06, 0.3402, 0.6268], ["C", "8f", 0.0601, 0.2074, 0.1145], ["C", "8f", 0.2086, 0.4155, 0.5825], ["O", "8f", 0.0031, 0.3206, 0.0654], ["O", "8f", 0.0746, 0.0126, 0.0807], ["O", "8f", 0.1006, 0.3053, 0.1974], ["O", "8f", 0.154, 0.4176, 0.4978], ["O", "8f", 0.1949, 0.2989, 0.6761], ["O", "8f", 0.2307, 0.0279, 0.9273], ["F", "8f", 0.059, 0.2498, 0.8189]], "relaxed_in": "r²SCAN", "starting_structure": "a calculated one from the Materials Project"}, "ground_state": {"method": "r²SCAN", "program": "our DFT code", "energy_above_hull_meV_per_atom": 14, "magnetic_order": "ferromagnetic", "kind_of_order_is_decided_in_this_method": false}, "notes_on_the_results": {"notes": ["The remaining notes are on the crystal's structure and ground state.", "The magnetic order is undecided, since the lowest states are too close to rank with confidence."]}, "run_times": {"this_property": ["Our DFT code, r²SCAN single point with Bader charges (48 atoms, 72 k-points, spin-polarised): 5.9 min on 16 vCPUs (AMD EPYC)."]}}